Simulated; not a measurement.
{"material": "amorphous Ga₀.₇Tb₀.₃O₁.₅ on 4H-SiC", "family": "amorphous insulators on GaN and silicon carbide", "design": {"channel": "4H-SiC", "host": "Ga", "guest": "Tb", "share": 0.3, "nitrogen": 0}, "what": "one cell of amorphous Ga₀.₇Tb₀.₃O₁.₅", "formula": "Ga32Tb14O69", "method": "Quenched from the melt with the learned potential PET-MAD, which also gave the vibrations, and relaxed with its cell in r²SCAN (our DFT code). The gap with vibrations is from one snapshot, so its difference from the gap at rest is noisy. A gap is at Γ. It passes over one filled level for every 20 anions, and up to as many empty ones that are spread over fewer than ten atoms. The optical permittivity is from r²SCAN in VASP.", "check_against_measurements": {"summary": "Barriers for holes were compared with 18 photoemission values from three groups, mostly of simple oxides on GaN. A change of insulator within one group's values was 0.63 eV off, against 1.03 eV for predicting no change, but among the metal oxides alone it was hardly better than predicting no change. Barriers for electrons failed the same check (1.6 eV off, no better than no change), and oxynitrides, the interface's own dipole and the other properties are unchecked.", "properties": {"barrier for holes": {"bar": "missed, with an error in a change of 0.63 eV, where 0.5 was allowed and predicting no change gives 1.03", "least_change_taken_as_resolved": "0.65 eV"}}, "failed": {"barrier for electrons": "an error in a change of 1.63 eV, against a bar of 0.50 and 1.60 for predicting no change"}}, "known_limit": "Against 12 measured cases on GaN and SiC, ten of this method's conduction edges were within about 0.8 eV, as often high as low. MgO's was about 3 eV too low, and that of an oxide of Al and Ti 1.5 eV too high. So a change in the barrier for electrons between insulators was no better than predicting none. Where our DFT code holds a lanthanide's 4f shell in the core, it uses pslibrary's PAW files with an added f projector. That projector was set by agreement with VASP, so a repeat in VASP isn't wholly independent.", "caveats": ["The learned potential treated Tb as Y. DFT has Tb with its 4f shell in the core, so the edges leave out any 4f levels.", "By our own rule, a cell is partly crystallised if its cations' strongest Bragg peak is over half a perfect crystal's. Glassy ones have 0.15 to 0.4 of it, and some lie between.", "The hybrid's gaps of these glasses can miss those of real films by about 2 eV either way. Silica's is 9.9 eV against a measured 8.9 (Afanas'ev and Stesmans, 2000), and MgO's barriers on GaN are 2.3 eV for holes and 0.1 for electrons, against a measured 1.2 and 2.8 (Supardan and colleagues, 2019)."], "quench_ps": 13.8, "partly_crystallised": false, "density_g_cm3": 5.968, "optical_permittivity_zz": 3.518, "gap_ev": {"r2scan": 3.102, "hse06": 4.201, "dielectric_dependent_pbe0": 5.276, "dielectric_dependent_pbe0_with_vibrations": 5.049}, "cations": {"Ga": {"anions_around": 4.25, "median_bond_angstrom": 1.861}, "Tb": {"anions_around": 7.0, "median_bond_angstrom": 2.347}}, "largest_force_left_ev_angstrom": 0.034, "structure_from_learned_potential": {"lattice_angstrom": [[11.594, 0.0, 0.0], [0.0, 11.594, 0.0], [0.0, 0.0, 11.594]], "sites_fractional": [["O", 0.6016, 0.5139, 0.6017], ["Ga", 0.525, 0.0483, 0.8201], ["O", 0.1896, 0.4251, 0.6547], ["O", 0.1135, 0.2968, 0.927], ["Ga", 0.9258, 0.3313, 0.3985], ["O", 0.6256, 0.7041, 0.3442], ["Tb", 0.0965, 0.055, 0.1266], ["Tb", 0.8726, 0.5486, 0.8963], ["Ga", 0.6342, 0.6507, 0.0241], ["O", 0.4667, 0.1922, 0.3014], ["O", 0.3853, 0.6161, 0.7077], ["Ga", 0.9588, 0.2874, 0.9739], ["O", 0.0974, 0.0185, 0.4947], ["Tb", 0.6802, 0.8453, 0.4682], ["O", 0.7942, 0.8899, 0.7896], ["Tb", 0.7183, 0.533, 0.318], ["Ga", 0.3676, 0.6795, 0.0335], ["Ga", 0.2078, 0.0911, 0.4063], ["O", 0.1602, 0.1722, 0.2772], ["Tb", 0.4264, 0.3561, 0.41], ["O", 0.2592, 0.6473, 0.1415], ["O", 0.8489, 0.1967, 0.8979], ["O", 0.3131, 0.9834, 0.3679], ["O", 0.9477, 0.1743, 0.0958], ["O", 0.1596, 0.0666, 0.9454], ["Tb", 0.6693, 0.7547, 0.7839], ["O", 0.4338, 0.0529, 0.6726], ["O", 0.9713, 0.4161, 0.7822], ["Ga", 0.7276, 0.4054, 0.065], ["O", 0.8131, 0.9681, 0.5467], ["O", 0.6994, 0.5506, 0.1257], ["Ga", 0.9186, 0.7057, 0.6263], ["O", 0.8213, 0.4378, 0.4443], ["O", 0.3885, 0.548, 0.467], ["O", 0.5936, 0.171, 0.9113], ["O", 0.3549, 0.2861, 0.9984], ["O", 0.2143, 0.9715, 0.6944], ["Ga", 0.72, 0.2464, 0.8238], ["Tb", 0.8357, 0.0065, 0.9311], ["O", 0.7214, 0.3973, 0.9085], ["O", 0.5641, 0.6243, 0.8813], ["Ga", 0.1303, 0.8729, 0.5617], ["Ga", 0.6768, 0.9823, 0.2057], ["O", 0.2429, 0.9261, 0.1204], ["Ga", 0.4601, 0.0385, 0.3458], ["Ga", 0.4883, 0.6167, 0.5733], ["Tb", 0.8669, 0.4442, 0.6243], ["O", 0.5694, 0.3434, 0.0875], ["O", 0.0559, 0.8096, 0.4219], ["O", 0.8932, 0.1821, 0.3514], ["O", 0.0114, 0.5953, 0.5486], ["Ga", 0.9694, 0.6745, 0.4077], ["O", 0.6525, 0.1088, 0.7197], ["O", 0.1637, 0.8469, 0.8837], ["Ga", 0.8385, 0.2053, 0.2048], ["Ga", 0.3257, 0.422, 0.0871], ["O", 0.5104, 0.2671, 0.5656], ["O", 0.5331, 0.9292, 0.2483], ["O", 0.0032, 0.3114, 0.5388], ["O", 0.8995, 0.6355, 0.2715], ["Ga", 0.5628, 0.1161, 0.5896], ["Ga", 0.3172, 0.5888, 0.2916], ["O", 0.0031, 0.8355, 0.6615], ["Ga", 0.8868, 0.9534, 0.6807], ["Ga", 0.5083, 0.2972, 0.9494], ["O", 0.367, 0.7919, 0.9248], ["O", 0.0265, 0.6282, 0.9601], ["O", 0.831, 0.726, 0.4934], ["O", 0.9735, 0.9099, 0.0104], ["Tb", 0.3796, 0.8221, 0.7269], ["O", 0.6899, 0.1391, 0.2047], ["Tb", 0.193, 0.8092, 0.2681], ["O", 0.5899, 0.3939, 0.3379], ["Ga", 0.2882, 0.1108, 0.6635], ["Ga", 0.1536, 0.3322, 0.2733], ["O", 0.5431, 0.892, 0.8098], ["Tb", 0.0458, 0.5482, 0.1507], ["O", 0.0102, 0.3962, 0.2839], ["O", 0.0095, 0.949, 0.2437], ["O", 0.5109, 0.7115, 0.1061], ["Ga", 0.4462, 0.5329, 0.83], ["O", 0.0579, 0.7445, 0.1466], ["Ga", 0.1597, 0.3186, 0.5388], ["Ga", 0.0662, 0.7774, 0.9879], ["O", 0.7663, 0.3447, 0.2076], ["Ga", 0.5958, 0.2734, 0.2327], ["O", 0.2329, 0.2231, 0.7595], ["Ga", 0.5802, 0.3723, 0.662], ["O", 0.2267, 0.3797, 0.4081], ["O", 0.9149, 0.4262, 0.0408], ["O", 0.9722, 0.0432, 0.7774], ["O", 0.1766, 0.4024, 0.1337], ["Ga", 0.1074, 0.9797, 0.8164], ["O", 0.1678, 0.6152, 0.3506], ["O", 0.2594, 0.1894, 0.5253], ["Ga", 0.1173, 0.3563, 0.7799], ["O", 0.7301, 0.3286, 0.6877], ["O", 0.246, 0.7684, 0.5882], ["O", 0.5494, 0.7613, 0.6061], ["O", 0.7445, 0.9297, 0.0769], ["Tb", 0.9302, 0.0026, 0.4036], ["O", 0.7786, 0.9133, 0.3115], ["O", 0.3809, 0.4543, 0.2342], ["Ga", 0.5113, 0.7666, 0.2562], ["O", 0.7651, 0.705, 0.9555], ["O", 0.8272, 0.6208, 0.7211], ["Ga", 0.2569, 0.1893, 0.9142], ["O", 0.3743, 0.0548, 0.9033], ["O", 0.5675, 0.0188, 0.4654], ["O", 0.3713, 0.7395, 0.3168], ["Tb", 0.2119, 0.5892, 0.5422], ["O", 0.3653, 0.5283, 0.9702], ["Tb", 0.8834, 0.8223, 0.1678], ["Ga", 0.2941, 0.9292, 0.9719], ["O", 0.4929, 0.381, 0.8051]]}, "structure_after_r2scan": {"lattice_angstrom": [[11.632, -0.303, 0.004], [-0.303, 11.082, -0.12], [0.004, -0.12, 12.011]], "sites_fractional": [["O", 0.5954, 0.5411, 0.6575], ["Ga", 0.5197, 0.0455, 0.8152], ["O", 0.1661, 0.4304, 0.648], ["O", 0.1122, 0.3028, 0.9233], ["Ga", 0.9179, 0.3385, 0.3905], ["O", 0.6384, 0.7107, 0.3396], ["Tb", 0.0879, 0.0562, 0.1284], ["Tb", 0.8605, 0.5482, 0.8889], ["Ga", 0.6587, 0.7023, 0.0277], ["O", 0.4667, 0.1922, 0.3021], ["O", 0.403, 0.639, 0.7373], ["Ga", 0.9523, 0.2771, 0.9627], ["O", 0.1018, 0.0141, 0.4942], ["Tb", 0.6878, 0.8585, 0.4689], ["O", 0.7865, 0.8719, 0.7447], ["Tb", 0.7274, 0.5397, 0.3156], ["Ga", 0.3845, 0.6797, 0.0378], ["Ga", 0.2134, 0.0889, 0.4083], ["O", 0.1453, 0.1671, 0.2921], ["Tb", 0.4257, 0.359, 0.4187], ["O", 0.2652, 0.6546, 0.1342], ["O", 0.8356, 0.1712, 0.9033], ["O", 0.315, 0.9792, 0.3684], ["O", 0.9477, 0.1806, 0.0965], ["O", 0.1559, 0.0689, 0.9507], ["Tb", 0.6515, 0.7307, 0.759], ["O", 0.4299, 0.0568, 0.6716], ["O", 0.9618, 0.3948, 0.7886], ["Ga", 0.7269, 0.4242, 0.0659], ["O", 0.8301, 0.9933, 0.5392], ["O", 0.7368, 0.5887, 0.1109], ["Ga", 0.914, 0.7013, 0.6199], ["O", 0.8182, 0.4423, 0.4475], ["O", 0.3881, 0.5382, 0.4986], ["O", 0.5869, 0.1643, 0.9123], ["O", 0.3615, 0.2736, 0.001], ["O", 0.204, 0.9796, 0.6974], ["Ga", 0.7187, 0.2342, 0.8267], ["Tb", 0.819, 0.9497, 0.9157], ["O", 0.7061, 0.3904, 0.9165], ["O", 0.5746, 0.6306, 0.9057], ["Ga", 0.1396, 0.8718, 0.566], ["Ga", 0.6789, 0.9766, 0.2015], ["O", 0.2428, 0.9422, 0.125], ["Ga", 0.4653, 0.0367, 0.3508], ["Ga", 0.4798, 0.6251, 0.5937], ["Tb", 0.8808, 0.425, 0.6232], ["O", 0.5659, 0.3576, 0.0927], ["O", 0.1005, 0.7774, 0.4321], ["O", 0.866, 0.1915, 0.3337], ["O", 0.0056, 0.5851, 0.5422], ["Ga", 0.9723, 0.6717, 0.4104], ["O", 0.6475, 0.1089, 0.7195], ["O", 0.1639, 0.844, 0.8844], ["Ga", 0.831, 0.2187, 0.1883], ["Ga", 0.3288, 0.4085, 0.0877], ["O", 0.5176, 0.2811, 0.5708], ["O", 0.5363, 0.9275, 0.257], ["O", 0.9973, 0.2875, 0.5182], ["O", 0.9101, 0.634, 0.275], ["Ga", 0.5606, 0.1228, 0.5931], ["Ga", 0.3092, 0.5817, 0.2657], ["O", 0.0062, 0.836, 0.6526], ["Ga", 0.8952, 0.958, 0.668], ["Ga", 0.5194, 0.3026, 0.9529], ["O", 0.3668, 0.7996, 0.9434], ["O", 0.0216, 0.6183, 0.9556], ["O", 0.8417, 0.7349, 0.4861], ["O", 0.9674, 0.9046, 0.0189], ["Tb", 0.3544, 0.8331, 0.7565], ["O", 0.6824, 0.14, 0.1804], ["Tb", 0.1985, 0.8108, 0.2639], ["O", 0.5859, 0.4041, 0.337], ["Ga", 0.2897, 0.1208, 0.6646], ["Ga", 0.1506, 0.3359, 0.2778], ["O", 0.5401, 0.8837, 0.8062], ["Tb", 0.044, 0.5372, 0.1411], ["O", 0.0059, 0.3933, 0.2768], ["O", 0.0221, 0.9364, 0.2571], ["O", 0.5216, 0.7096, 0.1158], ["Ga", 0.4551, 0.5379, 0.845], ["O", 0.0624, 0.7403, 0.1399], ["Ga", 0.1535, 0.3157, 0.5354], ["Ga", 0.0643, 0.7734, 0.9886], ["O", 0.7592, 0.3618, 0.2048], ["Ga", 0.5901, 0.2793, 0.2293], ["O", 0.2337, 0.2337, 0.7611], ["Ga", 0.5827, 0.3814, 0.6815], ["O", 0.2207, 0.3847, 0.4112], ["O", 0.9045, 0.4188, 0.0325], ["O", 0.9665, 0.0288, 0.7906], ["O", 0.1779, 0.3886, 0.135], ["Ga", 0.1064, 0.9802, 0.821], ["O", 0.1636, 0.5953, 0.3216], ["O", 0.2658, 0.1958, 0.5275], ["Ga", 0.1142, 0.3592, 0.7789], ["O", 0.7301, 0.3349, 0.7019], ["O", 0.253, 0.7672, 0.6017], ["O", 0.5665, 0.7665, 0.5858], ["O", 0.7233, 0.8795, 0.0836], ["Tb", 0.9383, 0.033, 0.3974], ["O", 0.7877, 0.9301, 0.305], ["O", 0.3784, 0.4425, 0.2341], ["Ga", 0.5151, 0.7579, 0.2637], ["O", 0.7775, 0.7342, 0.9222], ["O", 0.8346, 0.6026, 0.7121], ["Ga", 0.2511, 0.1979, 0.9106], ["O", 0.3632, 0.0444, 0.8837], ["O", 0.5705, 0.0283, 0.4678], ["O", 0.374, 0.7261, 0.3234], ["Tb", 0.2037, 0.5984, 0.5102], ["O", 0.3667, 0.5222, 0.9762], ["Tb", 0.8869, 0.8101, 0.1798], ["Ga", 0.2907, 0.9368, 0.9826], ["O", 0.4883, 0.3782, 0.814]]}, "run_times": ["r²SCAN and HSE06 on the channel's crystal in our DFT code (8 atoms): 8 s on 16 vCPUs (Intel Xeon).", "melt, quench and vibrations of the glass with PET-MAD, 6 runs (115 atoms): 1,170 to 2,497 s each on 4 vCPUs (AMD EPYC, Intel Xeon).", "r²SCAN relaxation of the glass in our DFT code, 6 runs (115 atoms): 179 to 767 s each on 16 vCPUs (Intel Xeon).", "levels of the glass in our DFT code, once with HSE06 and twice with dielectric-dependent PBE0, 6 runs (115 atoms): 615 to 2,242 s each on 16 vCPUs (Intel Xeon).", "melt and quench of the insulator on the channel with PET-MAD, 10 runs (280 atoms): 1,416 to 3,960 s each on 16 vCPUs (AMD EPYC).", "r²SCAN relaxation of the stack in our DFT code, 10 runs (376 atoms): 241 to 422 s each on 16 vCPUs (Intel Xeon)."]}